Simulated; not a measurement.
{"formula": "MnSnGe2Br8", "space_group": "P-1", "property": "magnetic ground state among collinear orders", "method": {"name": "r²SCAN+U+rVV10 (U = 1.7 eV on Mn)", "program": "dft", "known_error": "On oxides and halides with a U in our tests, it told rightly whether a magnet has a net moment or is an antiferromagnet in 158 of 184, missed measured ordered moments by 0.3 μB on average, and gave an order to 10 of 11 that really have none. Its competing phases and elements may have used any of our builds. Put on one zero, their energies agreed within 0.13 meV per atom in nine of ten, but about one magnetic run in fifty ended in another state."}, "notes": ["The moments are spins alone, and a site's is that within a sphere whose radius is about 0.4 of its atom's shortest bond.", "The values with spin–orbit coupling rest on a further run, with no atom moved and the spins started along c. All the others leave it out.", "In our tests on five chlorides and bromides, the gap in r²SCAN with a U was up to 1.5 eV too narrow."], "caution": "Some of these results are doubtful; see the notes after them.", "structure": {"cell": {"a": 6.366, "b": 6.894, "c": 8.369, "alpha": 89.32, "beta": 89.99, "gamma": 88.31}, "sites": [["Mn", "1a", 0, 0, 0], ["Sn", "1b", 0, 0, 0.5], ["Ge", "2i", 0.4692, 0.4621, 0.7618], ["Br", "2i", 0.2276, 0.8284, 0.7751], ["Br", "2i", 0.236, 0.3279, 0.981], ["Br", "2i", 0.2661, 0.8642, 0.2313], ["Br", "2i", 0.2599, 0.3485, 0.5222]], "relaxed_in": "r²SCAN+U+rVV10 (U = 1.7 eV on Mn)", "starting_structure": "a calculated one from the Alexandria database"}, "values": {"magnetic_order": "antiferromagnetic", "kind_of_order_is_decided_in_this_method": true, "net_moment_μB_per_formula_unit": 0.0, "site_moments_μB": {"Mn": [4.53, -4.53]}, "with_spin_orbit": {"sizes_of_spin_moments_μB": {"Mn": 4.53}}, "without_it_on_the_same_k_points": {"sizes_of_spin_moments_μB": {"Mn": 4.53}}, "list_of_orders": [{"order": "the ground state's order (spins opposed in all of the Mn–Mn pairs at 6.37 Å, none at 6.89 Å and all at 8.37 Å)", "energy_meV_per_magnetic_atom": -1.8}, {"order": "spins opposed in all of the Mn–Mn pairs at 6.37 Å, none at 6.89 Å and none at 8.37 Å", "energy_meV_per_magnetic_atom": -1.7}, {"order": "spins opposed in none of the Mn–Mn pairs at 6.37 Å, all at 6.89 Å and all at 8.37 Å", "energy_meV_per_magnetic_atom": -1.4}, {"order": "spins opposed in none of the Mn–Mn pairs at 6.37 Å, all at 6.89 Å and none at 8.37 Å", "energy_meV_per_magnetic_atom": -1.3}, {"order": "parallel spins", "energy_meV_per_magnetic_atom": 0}]}, "ground_state": {"method": "r²SCAN+U+rVV10", "program": "dft", "energy_above_hull_meV_per_atom": 50}, "notes_on_the_results": {"notes": ["By their coarse meshes of k-points, the list's energies can be several meV off.", "Spins are opposed in all of the Mn–Mn pairs at 6.37 Å and in none at 6.89 Å. The spins form alternating (1 0 −1) layers, 5.1 Å apart. With its spins parallel, the net moment is 5.00 μB per formula unit, which counts the spin outside the spheres too.", "This is the lowest state found from eight collinear starts. The list's distances and energies, per Mn, are from rougher runs with fewer k-points, on the structure relaxed from parallel spins. With the full k-points, and relaxed only where that promised a gain, this state lies 1.7 meV per Mn below parallel spins. Relaxing this order promised next to no gain, so its structure is the one to which the parallel start relaxed. The list leaves out further states, from −1.0 up."]}}